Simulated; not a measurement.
{"formula": "VMn2Pd6", "space_group": "Fmmm", "property": "Bader charges", "method": {"name": "r²SCAN, with Bader's analysis of the density", "program": "our DFT code", "known_error": "In our tests on over 100 crystals, our DFT code's and VASP's mean charges of an element differed by 0.01 e in the median, and by about 0.3 e at most, in perchlorates, where our DFT code's match a calculation with all the electrons."}, "notes": ["A Bader charge is not an oxidation state: in a salt it's usually smaller, and in an alloy it also counts how the atoms share the space.", "Our own script averages the atoms' charges, and gives any maximum of the density on a bond between two like atoms of a non-metal or metalloid to those atoms.", "Electrons between the atoms, as in an electride, count as an atom's unless the density has a maximum there.", "The remaining notes are on the crystal's structure and ground state.", "r²SCAN can give a metal moments that are too large, or that the real one lacks, and can choose the wrong order."], "caution": "The crystal's structure or ground state is in some doubt; see the notes after the results.", "values": {"mean_charges_e": {"V": 1.12, "Mn": 0.79, "Pd": -0.45}, "mean_basin_volumes_Å3": {"V": 10.4, "Mn": 11.0, "Pd": 16.6}}, "structure": {"cell": {"a": 3.951, "b": 11.331, "c": 11.819}, "sites": [["V", "4a", 0, 0, 0], ["Mn", "8i", 0, 0, 0.3334], ["Pd", "8h", 0, 0.3404, 0], ["Pd", "16m", 0, 0.1605, 0.1655]], "relaxed_in": "r²SCAN", "starting_structure": "a calculated one from the Alexandria database"}, "ground_state": {"method": "r²SCAN", "program": "our DFT code", "energy_above_hull_meV_per_atom": 27, "magnetic_order": "antiferromagnetic"}, "notes_on_the_results": {"notes": ["The remaining notes are on the crystal's structure and ground state.", "The crystal's relaxation moved far from the starting structure."]}, "run_times": {"this_property": ["Our DFT code, r²SCAN single point with Bader charges (18 atoms, 324 k-points, spin-polarised): 72 s on 16 vCPUs (Intel Xeon)."]}}